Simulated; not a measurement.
{"formula": "Mn2InPaO6", "space_group": "R3", "property": "Bader charges", "method": {"name": "r²SCAN+U (U = 1.7 eV on Mn), with Bader's analysis of the density", "program": "our DFT code", "known_error": "In our tests on over 100 crystals, our DFT code's and VASP's mean charges of an element differed by 0.01 e in the median, and by about 0.3 e at most, in perchlorates, where our DFT code's match a calculation with all the electrons."}, "notes": ["A Bader charge is not an oxidation state: in a salt it's usually smaller, and in an alloy it also counts how the atoms share the space.", "Our own script averages the atoms' charges, and gives any maximum of the density on a bond between two like atoms of a non-metal or metalloid to those atoms.", "The values leave out spin–orbit coupling.", "The remaining notes are on the crystal's structure and ground state.", "Few compounds of Pa have been made, so a missing competing phase is likelier than usual.", "In our tests on oxides of divalent Mn or Ni, the gap in r²SCAN with a U was mostly too narrow, by up to 1.8 eV.", "r²SCAN+U can choose the wrong magnetic order, or give one to a crystal that really has none."], "structure": {"cell": {"a": 5.536, "c": 14.766}, "sites": [["Mn", "3a", 0, 0, 0], ["Mn", "3a", 0, 0, 0.5004], ["In", "3a", 0, 0, 0.7153], ["Pa", "3a", 0, 0, 0.2148], ["O", "9b", -0.0044, 0.6971, 0.6158], ["O", "9b", 0.0367, 0.3609, 0.7831]], "relaxed_in": "r²SCAN+U (U = 1.7 eV on Mn)", "starting_structure": "a calculated one from the Alexandria database"}, "values": {"mean_charges_e": {"Mn": 1.51, "In": 1.99, "Pa": 2.93, "O": -1.32}, "mean_basin_volumes_Å3": {"Mn": 10.6, "In": 11.8, "Pa": 15.7, "O": 13.6}}, "ground_state": {"method": "r²SCAN+U", "program": "our DFT code", "energy_above_hull_meV_per_atom": 48, "magnetic_order": "ferrimagnetic"}, "notes_on_the_results": {"notes": ["The remaining notes are on the crystal's structure and ground state.", "Its opposed Mn moments are equal, as in an antiferromagnet, and it counts as ferrimagnetic only because no symmetry relates their sites."]}, "run_times": {"this_property": ["Our DFT code, r²SCAN+U single point with Bader charges (10 atoms, 7×7×7 k-mesh, spin-polarised): 20 s on 16 vCPUs (Intel Xeon)."]}}